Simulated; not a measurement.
{"reaction": "[Au(H₂O)₂]⁺ + NH₂OH ⇌ [Au(NH₂OH)(H₂O)]⁺ + H₂O", "what": "Binding of NH₂OH, to give Au(I) with 1 × hydroxylamine, at a net charge of +1", "ligand": {"name": "hydroxylamine", "as_a_neutral_molecule": "NH₂OH", "SMILES_without_its_movable_protons,_and_with_its_donors_numbered": "[NH2:1][O-:2]"}, "about": "An equilibrium in water at 25 °C and infinite dilution, of the sort that decides what wet etches, cleans and polishes dissolve and keep in solution. A complex here has one central atom, and is given in its lowest form found, with whatever number of bound waters that has. Ions and ligands are crossed to fill series, so many of these species would really precipitate, polymerise or react further, or form too slowly to be seen, and none of that is considered.", "series": ["Binding of NH₂OH, to give M(I) with 1 × hydroxylamine, at a net charge of +1", "Binding of L, with a charge of 0, to give Au(I) with 1 × L, at a net charge of +1", "Binding of NH₂OH, to give Au(I) with n × hydroxylamine, at a net charge of +1"], "method": {"solvent": "There are two models of the water, both inside a continuum. The fuller one gives each solute 12 explicit outer waters, beyond any that are bound to its centre. The other has no outer waters. The continuum has no hydrogen bonds, and hydrates small or highly charged ions too weakly, so without outer waters a reaction that neutralises charge is often too favourable by many powers of ten.", "structures": "The learned potential OrbMol-v2, with a cheap continuum and corrections from DFT, searched the number of bound waters, the donors, the protons' places, the shape and the conformation. The lowest forms were then relaxed in B3LYP-D4 by PySCF, in C-PCM water with SMD's radii, with def2-SVP on H to F, def2-TZVP on heavier atoms (less the main groups' f functions), and diffuse functions on N, chalcogens and halogens. They were ranked by their free energy in ωB97M-V, the main method, less 8 kJ/mol for each bound water, which is our estimate of its gain from outer waters. The lowest was given outer waters, as were any close second and any likely form with one or two more bound waters, which may last only among outer ones. The lowest of those was then taken, by that method and the potential's vibrations, or by DFT's own where those were in doubt. It's used in every method. The model with no outer waters uses the form from which that cluster was begun, which needn't be its own lowest. Except under its clusters, a species is described below as it is with no outer waters.", "outer_waters": "The learned potential searched about 250 arrangements of the outer waters on that form, and B3LYP-D4 relaxed the whole of the likeliest cluster in which the solute keeps its protons and ligands. Its vibrations are from one-sided differences of DFT's forces, less the potential's estimate of their anharmonic error. A solute X has the chemical potential of X(H₂O)₁₂, less that of (H₂O)₁₂ at a twelfth of the liquid's concentration. One minimum so stands for the liquid's many arrangements. Bound waters may come off as it relaxes, which leaves more than 12 outer ones, and those further ones are subtracted at water's own chemical potential. The solute's conformation isn't searched again among the waters, so it may keep an inner hydrogen bond that they would really open. A free ligand, or an ion with only water's ligands, usually has the mean of two or three independent searches. Any CCSD(T) value with outer waters is ωB97M-V's, plus what CCSD(T) changes in the reaction without them, in which each proton is for this counted as H₃O⁺ less H₂O. There is none if a species has another form among the waters.", "free_energies": "All methods share the terms for nuclear motion: a rigid rotor with B3LYP-D4's unscaled harmonic vibrations, from differences of its forces, with Grimme's free-rotor entropy for modes under about 100 cm⁻¹. Small imaginary wavenumbers, which waters' nearly free turns often give, count as real. The terms include the spin's multiplicity and the symmetry number, which for a complex and its clusters is that of its donors on the nearest ideal polyhedron, halved if it's chiral and its ligand isn't. A linear complex has the whole molecule's, if that is larger. Other forms, conformers and orbital degeneracy aren't counted. Solutes are at 1 mol/L, and water is the pure liquid.", "energies": "Final energies are single points by PySCF, in the def2-TZVPD basis with density fitting, in SMD's continuum of water at 25 °C, with SMD18's radii for Br and I and at least 2 Å for each metal. Elements past Kr have def2's scalar-relativistic core potentials, and there is no other relativity, no spin–orbit coupling and no counterpoise correction. The second continuum is C-PCM, with 1.2 times the van der Waals radii (1.32 Å for H, and at least 2.4 Å for metals) and no surface tensions. The values in a vacuum are on the same structures. There most ions with two or more negative charges don't bind their last electrons, which only the basis holds in. CCSD(T) is a composite estimate of its basis limit in a vacuum, with ωB97M-V's solvation energy added: Hartree–Fock in quadruple zeta, MP2's correlation extrapolated from triple and quadruple zeta (both by PySCF), and Psi4's DLPNO-CCSD(T) less its local MP2 in triple zeta, with its normal cut-offs, but for a tight one on pairs and looser ones on triples. The bases are jun-cc-pV(n+d)Z for H, B to F and Al to Cl, cc-pwCVnZ for the d block, and aug-cc-pwCVnZ less its highest diffuse shell for the heavier p block, with core potentials from Cu on. The d block's outer cores and the heavier p block's d shells are correlated, and other cores are frozen. On 14 small reactions of ours, the local approximation was 0.014 eV (0.6% of their mean size) from canonical CCSD(T) on average, and at most 0.04 eV (3%), and bound every complex a little too weakly.", "water": "With outer waters, a water molecule's chemical potential is the step from (H₂O)₁₂ to (H₂O)₁₃, by the means of about 16 searches of each. Without them, it's that of one molecule in the continuum, at 55.34 mol/L.", "properties": "Charges, spins and Wiberg's bond orders are of ωB97M-V's orbitals in SMD, in intrinsic atomic orbitals that are built on the free atoms' Hartree–Fock orbitals. The frontier levels are that calculation's too, where the lowest empty one is often a diffuse state, and the dipole is about the centre of mass.", "tests": "Of 464 species that were searched again with twice the starts, 13 came out over 14 kJ/mol lower with outer waters, which is 2.5 powers of ten in a constant, and 13 as much higher. The largest fall was 25 kJ/mol. Of 925 searches of outer waters on ions that had several, 1 ended over 25 kJ/mol above their middle one, or the lower of two. Such a stray is left out, but wouldn't be noticed in a complex with a ligand, which nearly always has only one. In 189 reactions with no outer waters, ωB97M-V/def2-QZVPPD was 2.9 kJ/mol from the main method on average (4.2% of their free energies' mean size). In 189 reactions with no outer waters, ωB97M-V by Psi4 was 0.9 kJ/mol from the main method on average (1.3% of their free energies' mean size).", "runs": "The runs below include those on rival forms, whose warnings needn't apply to the forms that are used."}, "results": [{"model": "with 12 outer waters", "equation": "[Au(H₂O)₂]⁺ + NH₂OH ⇌ [Au(NH₂OH)(H₂O)]⁺ + H₂O", "known_error": "Against 553 binding constants that were measured, or follow from measured constants, ωB97M-V's values with 12 outer waters were 2.5 powers of ten off on average (50% of their mean size), with a mean error of +1.8. The other methods' average misses were: PBE0-D3(BJ) 3.3, r²SCAN-D4 2.9, CCSD(T) 2.5 (on 131). Between like-charged cases that differ only in the ion or the ligand, the 2741 changes were off by 67% of their measured mean size, and 92% of the 1754 of a power of ten or more had the right sign. Within one oxidation state, the 2708 changes were off by 67% of their measured mean size, and 92% of the 1736 of a power of ten or more had the right sign. The check of ωB97M-V, whose marks were 2 powers of ten, 50% and 85%, was missed. For the 270 with a ligand that we class, like this one, as binding by one donor, the mean error was +0.3, with a standard deviation of 1.9. For the 8 with this case's charges, the mean error was +0.3, with a standard deviation of 1.5. Too few have this ion or this ligand to give an error for those.", "scatter": "Independent searches of one solute's outer waters scatter by about 6 kJ/mol, which here is a standard deviation of about 1.3 in the value.", "log₁₀ K of binding": {"ωB97M-V": 9.3, "PBE0-D3(BJ)": 9.1, "r²SCAN-D4": 9.6, "CCSD(T)": 10.7}, "agreement": "The 4 methods agree in sign, and span 1.6, or 17% of ωB97M-V's value. They share the structures and the model of the water, whose errors aren't in that spread."}, {"model": "with no outer waters", "equation": "[Au(H₂O)₂]⁺ + NH₂OH ⇌ [Au(NH₂OH)(H₂O)]⁺ + H₂O", "known_error": "Against 553 binding constants that were measured, or follow from measured constants, ωB97M-V's values with no outer waters were 9.3 powers of ten off on average (185% of their mean size), with a mean error of +9.3. The other methods' average misses were: PBE0-D3(BJ) 10.0, r²SCAN-D4 10.1, LC-ωPBE-D3(BJ) 10.4, CCSD(T) 9.1 (on 188). Between like-charged cases that differ only in the ion or the ligand, the 2741 changes were off by 121% of their measured mean size, and 93% of the 1754 of a power of ten or more had the right sign. Within one oxidation state, the 2708 changes were off by 120% of their measured mean size, and 93% of the 1736 of a power of ten or more had the right sign. The check of ωB97M-V, whose marks were 2 powers of ten, 50% and 85%, was missed. For the 270 with a ligand that we class, like this one, as binding by one donor, the mean error was +6.9, with a standard deviation of 5.1. For the 8 with this case's charges, the mean error was +3.2, with a standard deviation of 1.3. Too few have this ion or this ligand to give an error for those.", "log₁₀ K of binding": {"ωB97M-V": 10.1, "PBE0-D3(BJ)": 11.8, "r²SCAN-D4": 12.0, "LC-ωPBE-D3(BJ)": 11.0, "CCSD(T)": 11.6}, "agreement": "The 5 methods agree in sign, and span 1.9, or 19% of ωB97M-V's value. They share the structures and the model of the water, whose errors aren't in that spread.", "in_another_continuum": {"ωB97M-V in C-PCM": 10.7}}], "free_energy's_parts_kJ_per_mol": {"ωB97M-V energy in a vacuum": -75.7, "ωB97M-V SMD solvation": 2.6, "B3LYP-D4 nuclear motion, with spin and symmetry": 15.5, "total with no outer waters": -57.6, "ωB97M-V change to the model with outer waters": 4.8, "total with 12 outer waters": -52.9}, "species": [{"species": "[Au(H₂O)₂]⁺", "spin": "singlet", "coordination_number": 2, "shape": "linear", "bonds_to_the_centre": [{"donor": "H₂O", "B3LYP-D4_lengths_Å": [2.071, 2.071], "ωB97M-V_bond_orders": [0.32, 0.32]}], "ωB97M-V_charges_e": {"Au": 0.61, "H₂O, on average": 0.2}, "most_positive_proton": {"on": "O", "ωB97M-V_charge_e": 0.456, "B3LYP-D4_bond_length_Å": 0.975}, "ωB97M-V_levels_eV": {"highest filled": -10.307, "lowest empty": 0.31}, "ωB97M-V_dipole_D": 3.7, "ωB97M-V_SMD_solvation_energy_kJ_per_mol": -307.2, "CCSD_T1_diagnostic": 0.0131, "B3LYP-D4_zero_point_energy_kJ_per_mol": 132.3, "B3LYP-D4_symmetric_stretch_of_the_bonds_to_the_centre_cm⁻¹": 413, "symmetry_number": 2, "searched": {"relaxations by the learned potential": 264, "constitutions ranked by DFT": 5, "forms that DFT began to relax": 6}, "its_clusters_with_outer_waters": [{"hydrogen_bonds_given_to_the_outer_waters": 4, "hydrogen_bonds_taken_from_them": 1, "ωB97M-V_charge_on_them_e": 0.39, "B3LYP-D4_bonds_to_the_centre_Å": {"H₂O": [2.047, 2.049]}, "ωB97M-V_chemical_potential_less_that_with_no_outer_waters_kJ_per_mol": -19.6}, {"hydrogen_bonds_given_to_the_outer_waters": 4, "hydrogen_bonds_taken_from_them": 0, "ωB97M-V_charge_on_them_e": 0.42, "B3LYP-D4_bonds_to_the_centre_Å": {"H₂O": [2.046, 2.055]}, "ωB97M-V_chemical_potential_less_that_with_no_outer_waters_kJ_per_mol": -24.2}, {"hydrogen_bonds_given_to_the_outer_waters": 4, "hydrogen_bonds_taken_from_them": 0, "ωB97M-V_charge_on_them_e": 0.4, "B3LYP-D4_bonds_to_the_centre_Å": {"H₂O": [2.044, 2.048]}, "ωB97M-V_chemical_potential_less_that_with_no_outer_waters_kJ_per_mol": -22.8}]}, {"species": "NH₂OH", "spin": "singlet", "the_ligands'_movable_protons_are_on": {"O on N": 1}, "most_positive_proton": {"on": "O", "ωB97M-V_charge_e": 0.421, "B3LYP-D4_bond_length_Å": 0.969}, "ωB97M-V_most_negative_donor's_charge_e": -0.55, "ωB97M-V_levels_eV": {"highest filled": -10.035, "lowest empty": 1.509}, "ωB97M-V_dipole_D": 0.78, "ωB97M-V_SMD_solvation_energy_kJ_per_mol": -21.9, "CCSD_T1_diagnostic": 0.0104, "B3LYP-D4_zero_point_energy_kJ_per_mol": 104.1, "symmetry_number": 1, "searched": {"relaxations by the learned potential": 132, "constitutions ranked by DFT": 2, "forms that DFT began to relax": 3}, "its_clusters_with_outer_waters": [{"hydrogen_bonds_given_to_the_outer_waters": 2, "hydrogen_bonds_taken_from_them": 2, "ωB97M-V_charge_on_them_e": -0.06, "ωB97M-V_chemical_potential_less_that_with_no_outer_waters_kJ_per_mol": 6.5}, {"hydrogen_bonds_given_to_the_outer_waters": 2, "hydrogen_bonds_taken_from_them": 2, "ωB97M-V_charge_on_them_e": -0.05, "ωB97M-V_chemical_potential_less_that_with_no_outer_waters_kJ_per_mol": 9.8}, {"hydrogen_bonds_given_to_the_outer_waters": 1, "hydrogen_bonds_taken_from_them": 2, "ωB97M-V_charge_on_them_e": -0.06, "ωB97M-V_chemical_potential_less_that_with_no_outer_waters_kJ_per_mol": 15.2}]}, {"species": "[Au(NH₂OH)(H₂O)]⁺", "spin": "singlet", "coordination_number": 2, "shape": "linear", "opposite_each_other": ["H₂O and amine N of NH₂OH"], "bonds_to_the_centre": [{"donor": "amine N of NH₂OH", "B3LYP-D4_lengths_Å": [2.043], "ωB97M-V_bond_orders": [0.45]}, {"donor": "H₂O", "B3LYP-D4_lengths_Å": [2.083], "ωB97M-V_bond_orders": [0.29]}], "ωB97M-V_charges_e": {"Au": 0.55, "NH₂OH": 0.26, "H₂O": 0.19}, "the_ligands'_movable_protons_are_on": {"O on N": 1}, "most_positive_proton": {"on": "O", "ωB97M-V_charge_e": 0.455, "B3LYP-D4_bond_length_Å": 0.975}, "ωB97M-V_levels_eV": {"highest filled": -10.12, "lowest empty": 0.639}, "ωB97M-V_dipole_D": 4.49, "ωB97M-V_SMD_solvation_energy_kJ_per_mol": -295.7, "CCSD_T1_diagnostic": 0.0125, "B3LYP-D4_zero_point_energy_kJ_per_mol": 180.8, "symmetry_number": 1, "searched": {"relaxations by the learned potential": 176, "constitutions ranked by DFT": 11, "forms that DFT began to relax": 8}, "B3LYP-D4_harmonic_wavenumbers_cm⁻¹": "96 124 157 264 285 432 515 587 720 773 1005 1266 1320 1434 1589 1594 3413 3479 3689 3707 3775", "B3LYP-D4_atoms_Å": "Au 0.000 0.000 0.000; N 1.170 1.219 -1.149; O 0.629 1.450 -2.436; H 2.104 0.800 -1.257; H 1.292 2.126 -0.677; O -1.215 -1.236 1.156; H -0.822 -2.113 1.322; H -1.414 -0.862 2.034; H 1.258 2.036 -2.899", "its_clusters_with_outer_waters": [{"hydrogen_bonds_given_to_the_outer_waters": 5, "hydrogen_bonds_taken_from_them": 1, "ωB97M-V_charge_on_them_e": 0.34, "B3LYP-D4_bonds_to_the_centre_Å": {"amine N of NH₂OH": [2.037], "H₂O": [2.071]}, "ωB97M-V_chemical_potential_less_that_with_no_outer_waters_kJ_per_mol": -16.0}], "the_first_cluster's_B3LYP-D4_atoms_Å": "Au 0.000 0.000 0.000; N 1.152 1.123 -1.249; O 0.386 1.783 -2.252; H 1.818 0.484 -1.728; H 1.720 1.840 -0.761; O -1.174 -1.206 1.207; H -1.862 -1.623 0.607; H -0.615 -1.962 1.553; H 1.049 2.053 -2.966; O 2.956 -0.751 -2.607; H 2.628 -1.531 -2.101; H 2.468 -0.737 -3.463; O 2.171 2.243 -4.139; H 2.024 1.370 -4.573; H 3.018 2.133 -3.652; O 3.186 3.007 -0.393; H 3.617 2.823 0.455; H 3.737 2.545 -1.067; O -0.970 -0.310 -3.573; H -0.542 0.418 -3.070; H -0.765 -1.138 -3.079; O 4.337 1.595 -2.469; H 5.271 1.539 -2.721; H 4.000 0.668 -2.444; O 1.524 -0.331 -4.928; H 1.604 -0.820 -5.780; H 0.586 -0.399 -4.646; O -0.624 -2.744 -2.241; H -1.409 -2.707 -1.645; H -0.791 -3.482 -2.847; O -3.455 -0.207 -2.302; H -2.613 -0.165 -2.818; H -3.519 0.651 -1.856; O 0.328 -3.227 2.073; H 1.157 -2.914 2.471; H 0.610 -3.768 1.318; O -2.796 -2.210 -0.620; H -3.141 -1.470 -1.191; H -3.548 -2.790 -0.428; O 1.772 -1.695 -7.318; H 2.153 -1.141 -8.018; H 2.373 -2.454 -7.255; O 1.889 -2.833 -1.112; H 1.815 -2.460 -0.220; H 0.965 -2.827 -1.460"}], "run_times": ["a search by a learned potential (OrbMol-v2, with a cheap continuum), with single points by B3LYP-D4 in C-PCM water in PySCF, 3 runs (3 to 7 atoms): 18 to 46 s each on 8 vCPUs (AMD EPYC).", "relaxation of the likeliest forms by B3LYP-D4 in C-PCM water, in PySCF, 5 runs (3 to 12 atoms): 17 to 414 s each on 4 vCPUs (AMD EPYC).", "a search by a learned potential (OrbMol-v2, with a cheap continuum), with single points and forces by B3LYP-D4 in C-PCM water in PySCF, 2 runs (10 to 12 atoms): 76 to 87 s each on 8 vCPUs (AMD EPYC).", "vibrations by B3LYP-D4 in C-PCM water, in PySCF, 4 runs (3 to 9 atoms): 5 to 127 s each on 4 vCPUs (AMD EPYC).", "def2-TZVPD single points in PySCF, in four functionals in SMD water, and in ωB97M-V also in C-PCM and a vacuum, 9 runs (3 to 9 atoms): 11 to 127 s each on 4 vCPUs (AMD EPYC, Intel Xeon).", "a search for forms with more bound waters by a learned potential (OrbMol-v2, with a cheap continuum), with single points by B3LYP-D4 in C-PCM water in PySCF, 2 runs (10 to 12 atoms): 23 to 24 s each on 8 vCPUs (Intel Xeon).", "a search of outer waters by a learned potential (OrbMol-v2, with a cheap continuum), 7 runs (41 to 45 atoms): 511 to 738 s each on 32 vCPUs (AMD EPYC, Intel Xeon).", "relaxation with outer waters by B3LYP-D4 in C-PCM water, in PySCF, 7 runs (41 to 45 atoms): 338 to 657 s each on 16 vCPUs (AMD EPYC).", "vibrations with outer waters by B3LYP-D4 in C-PCM water, in PySCF, 7 runs (41 to 45 atoms): 809 to 2,629 s each on 32 vCPUs (AMD EPYC, Intel Xeon).", "def2-TZVPD single points in PySCF, in three functionals in SMD water, 6 runs (41 to 43 atoms): 702 to 1,358 s each on 8 vCPUs (AMD EPYC, Intel Xeon).", "def2-TZVPD single points in PySCF, in three functionals in SMD water (45 atoms): 695 s on 16 vCPUs (AMD EPYC)."]}